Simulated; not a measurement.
{"formula": "BaBi6O4(PO4)4", "space_group": "P-1", "property": "lattice thermal conductivity", "of": {"temperature_K": 600}, "method": {"name": "the phonons' Boltzmann equation with three-phonon, four-phonon and isotope scattering, and wave-like tunnelling between branches, on forces from r²SCAN", "program": "The DFT code, phono3py 4.13 and FourPhonon 1.3, with our own scripts for the force constants", "known_error": "In our tests near 300 K, some in PBEsol, crystals that were too anharmonic for this method or had imaginary modes came out at 0.3 to 4 times the measured value."}, "notes": ["An element's sites are numbered in the order in which the structure lists them.", "Wavevectors q are in the reciprocal axes of the conventional cell.", "The vibrations are calculated without spin–orbit coupling, which can shift them with such heavy atoms.", "The remaining notes are on the crystal's structure and ground state.", "With spin–orbit coupling a gap in r²SCAN is usually too narrow, so it needn't be nearer the real one than the gap without."], "caution": "Some of these results are doubtful; see the notes after them.", "values": {"conductivity_W_per_m_K": null}, "structure": {"cell": {"a": 7.075, "b": 7.676, "c": 9.205, "alpha": 107.59, "beta": 92.55, "gamma": 111.82}, "sites": [["Ba", "1a", 0, 0, 0], ["Bi", "2i", 0.2011, 0.6923, 0.6705], ["Bi", "2i", 0.3268, 0.1181, 0.5082], ["Bi", "2i", 0.4378, 0.7902, 0.0833], ["P", "2i", 0.0441, 0.2714, 0.7541], ["P", "2i", 0.3533, 0.408, 0.2632], ["O", "2i", 0.041, 0.7796, 0.4182], ["O", "2i", 0.1332, 0.8209, 0.1644], ["O", "2i", 0.1386, 0.2836, 0.2879], ["O", "2i", 0.1507, 0.5006, 0.8328], ["O", "2i", 0.1985, 0.1718, 0.7582], ["O", "2i", 0.3304, 0.902, 0.8994], ["O", "2i", 0.3634, 0.3384, 0.0897], ["O", "2i", 0.3925, 0.6314, 0.3204], ["O", "2i", 0.4411, 0.9676, 0.6326], ["O", "2i", 0.4828, 0.6243, 0.6434]], "relaxed_in": "r²SCAN", "starting_structure": "a measured one from the Crystallography Open Database"}, "ground_state": {"method": "r²SCAN", "program": "dft", "energy_above_hull_meV_per_atom": 0, "magnetic_order": "none"}, "notes_on_the_results": {"notes": ["The conductivity isn't settled, since at 600 K the calculated widths of its phonons are on average 11.4% of their frequencies, and we trust this perturbation theory only up to 8%. Without four-phonon scattering, whose calculated rates are unsure once they are so high, the mean width would be 7.3%. The fitted force constants give no imaginary phonon.", "The solution itself came to 0.81 W/(m K), as a mean over directions. That and the figures below may be far off, and count as no values. In our tests, crystals that were too anharmonic mostly came out at 0.4 to 0.9 times their measured conductivities, but CuI at 4 times. The force constants were fitted to the forces in 142 randomly displaced supercells, with Born charges found by perturbation theory with r²SCAN.", "By direction, the solution came to 0.85 W/(m K) along a, 0.73 along b and 0.80 along c, and its principal values are 0.70, 0.80 and 0.93. The lowest lies 33° from b.", "The heat capacity is 2.65 MJ/(m³ K). In displacements as large as classical thermal motion's, the cubic forces are 19% of the harmonic ones. The strongest bonds set that figure, which says little of a loosely held atom. Over all the modes, most of which carry little heat, the phonons' widths are on average 11.4% of their frequencies, and would be 7.3% without four-phonon scattering. Four-phonon collisions make 28% of the scattering of those that carry the heat.", "Half of the heat is carried by phonons below 43 cm⁻¹, and nine tenths below 521, in a spectrum that reaches 1108 and whose widest gap runs from 607 to 924. Half is carried by free paths of over 1.6 nm, in modes that hold 0.93% of the heat capacity. Half is carried by phonons that are faster than 1.7 km/s, and half by those that live longer than 1.1 ps. These medians follow whichever modes still carry the heat, so more scattering can raise them.", "By frequency, in steps of 100 cm⁻¹ from zero, the shares of the heat are 70, 10, 4, 3, 3 and 6%, with 5% above 600. By branch, counted from the lowest at each wavevector, the first 6 carry 19, 18, 11, 7, 3 and 1%, and the other 87 together 40%.", "These are the 8 modes with the largest shares of the heat on this mesh of 175 wavevectors, each with its number of equivalent wavevectors, its frequency, speed and lifetime, and their joint share: branch 1 at q = (0, 0, 1/5), ×2, 17 cm⁻¹, 2.5 km/s, 9.2 ps, 4.9%; branch 3 at q = (1/7, 0, 0), ×2, 28 cm⁻¹, 3.9 km/s, 4.0 ps, 4.6%; branch 1 at q = (1/7, 0, 0), ×2, 14 cm⁻¹, 2.0 km/s, 12 ps, 3.7%; branch 2 at q = (1/7, 0, −1/5), ×2, 25 cm⁻¹, 2.5 km/s, 6.0 ps, 2.9%; branch 2 at q = (1/7, −1/5, 0), ×2, 25 cm⁻¹, 2.3 km/s, 4.5 ps, 2.3%; branch 1 at q = (0, 1/5, 0), ×2, 20 cm⁻¹, 1.9 km/s, 6.0 ps, 2.1%; branch 2 at q = (0, 0, 1/5), ×2, 19 cm⁻¹, 2.2 km/s, 5.0 ps, 2.0%; branch 3 at q = (0, 0, 1/5), ×2, 27 cm⁻¹, 3.3 km/s, 2.0 ps, 1.9%. The modes nearest Γ also stand for the longer waves that the mesh misses, so their shares, and those of the lowest frequencies, depend on the mesh. The four-phonon rates are sampled at random, so the lifetime and share of a mode that is scattered mostly that way can be far off.", "It would be 14% higher without four-phonon scattering, the same with one isotope of each element, and the same by relaxation times, which treat every collision as resisting the flow. Tunnelling between modes gives 72% of it, or 0.59 W/(m K), which is left out of the shares of the heat above. Our own correction for the longest sound waves, which phono3py's mesh samples poorly, gives 4% of the conductivity. In grains of 100 nm, whose walls scatter every phonon, it is 0.80 W/(m K), or 99% as much. That includes 0.59 W/(m K) of tunnelling, which was calculated again with the walls' scattering added to the modes' widths. Of the heat in those grains, tunnelling aside, half is carried below 48 cm⁻¹ and nine tenths below 530, and the lowest three branches carry 46%. With tunnelling, the conductivity within such a grain is 0.83 W/(m K) along a, 0.72 along b and 0.79 along c. Tunnelling isn't calculated again for the mean values without four-phonon scattering and with one isotope of each element, but is held at 0.59 W/(m K).", "By the fitted force constants, the lowest optical mode at Γ is 38 cm⁻¹, with 95% of its kinetic energy on Bi (72% on Bi3 and 20% on Bi1); and the lowest mode of the waves that double the cell, at q = (0, 0, 1/2), is 30 cm⁻¹, with 89% of its kinetic energy on Bi (43% on Bi3 and 29% on Bi1). Under 40 cm⁻¹ the fit can be off by tens of cm⁻¹, and can hide a weak instability. A mode can be low because its atoms are heavy, so these shares needn't show which atom is held most loosely.", "At 600 K its phonons are strongly damped. Heat then also shifts their frequencies, which is left out, and can change the value by a third or more.", "A separate calculation of its harmonic spectrum, by frozen waves, found no imaginary mode at its own wavevectors.", "The remaining notes are on the crystal's structure and ground state.", "Without spin–orbit coupling, a wide gap in r²SCAN of an oxide of Bi is typically within about 10% of the measured edge of absorption."]}, "run_times": {"this_property": ["Drawing of randomly displaced supercells: 6 s on 4 vCPUs (AMD EPYC).", "r²SCAN single point, 146 runs: from 8 s (93 atoms, 2 k-points) to 46 s (155 atoms, 4 k-points) on 16 vCPUs (AMD EPYC), summing to 47 min.", "r²SCAN DFPT permittivity and Born charges with their ground state (31 atoms, 24 k-points, further k-points of its own for the field's response): 29 s on 16 vCPUs (AMD EPYC).", "phono3py and FourPhonon, phonon Boltzmann transport with three-phonon scattering and randomly sampled four-phonon processes, after a fit of force constants to given forces (31 atoms, 175 three-phonon q-points): 28 min on 32 vCPUs (AMD EPYC).", "Together these used 28 vCPU-hours."]}}